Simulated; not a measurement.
{"defect": "a vacancy of O", "passivant": "2 H", "place": "0.6 Å into the amorphous SiO₂ from interface 2, the C face, (000-1), of 4H-SiC under nitrided SiO₂", "stack": "nitrided SiO₂ on the polar faces of 4H-SiC", "series": ["the passivants of one O vacancy (at O233, a vacancy of O) in a stack of nitrided SiO₂ on the polar faces of 4H-SiC, by the passivant"], "model": "The clean cell has 283 atoms and is 11.1 × 11.1 Å in the plane. It repeats 15 Å of 4H-SiC and 12 Å of amorphous SiO₂, with no vacuum. In the plane the 4H-SiC has r²SCAN's lattice constant (a = 3.078 Å). The film is one small, fully bonded network of about 2.3 g/cm³, which stands in for the glass. It has five N atoms near interface 1, but its band edges and permittivity are taken as the pure oxide's. Interface 1 has six Si–O and five Si–N bonds to the film, with one C adatom on three Si. Interface 2 has three C–Si and three C–O bonds to the film, with eight threefold N atoms in place of C. The cell is one of 48 networks that were annealed by switching bonds under a model of springs, with three H atoms on chosen sorts of site. The learned potential PET-MAD relaxed the lowest, and r²SCAN chose among eight for a low energy, a clean gap, a small field in the channel and a usual density. The cell was aged until 47 anneals and pushes with PET-MAD proposed nothing that r²SCAN put 0.01 eV lower. r²SCAN then relaxed its atoms and its period. A real interface has many local structures, and this is only one.", "method": "Plane-wave PAW DFT in our DFT code, with waves that fade out about a cutoff of 510 eV and end at 561, the one k-point (¼, ¼, ¼) and 0.01 eV of Gaussian smearing. The meta-GGA r²SCAN and the screened hybrid HSE06 each relaxed all the atoms, at a fixed lattice. The learned potential PET-MAD, which knows no charge, relaxed 48 starts of the bare defect and 54 with the passivant, and proposed their forms. Rough neutral single points, and then the relaxed states' orbitals, suggested which charges could be stable with the Fermi level between about -1.6 and 4.7 eV on HSE06's scale below. No charge past ±4 was tried, nor past ±2 in a cell that differs from the clean one only by an O atom or an added H. r²SCAN relaxed the likeliest forms, and any that were built by rule, with the charge +2, +1, 0, −1 or −2 when bare and +2, +1 or 0 with the passivant. In each charge that the bare defect or the passivated one held, it also relaxed any new form among the lowest two that another learned potential found from those forms and 32 or more distortions. For the bare and the passivated defect that search had two rounds, whose starts and forms are counted together, repeats included. The second had more and other distortions, and handed up to twice as many forms to r²SCAN. HSE06 relaxed the lowest of them, and further starts. Each charge's lowest state was then solved again with a free spin and a search for lower electronic states. A charge counts only if it stays at the defect, and its periodic images are removed by this study's own solution of Komsa and Pasquarello's model for layered dielectrics. The single points are only of the charges that HSE06 holds. So small a cell can't show a shallow level. A layer's band edges are calculated apart, in the same functional on a k-mesh, and lined up by the potential at its inner atoms. They are the bulk material's, and lack a thin layer's confinement, though a monolayer's are those of the lone sheet. A crystal's have r²SCAN's shift from spin–orbit coupling, which nothing else has, and a glass's lie in the tails of its bands. No energy has vibrations or temperature.", "known_errors": "Against 10 measured activation energies of H₂'s reaction with dangling bonds and of the H's loss, with zero-point terms, HSE06 was 0.35 eV off on average (16% of their size). That missed our marks, but beat predicting no change between like cases. The others' mean misses were: HISS 0.36 eV (17%), r²SCAN 0.39 eV (18%). At the Si and Ge of a channel, its barriers counted from H₂ in the gas were on average 0.33 eV too low (21%), and its energies to free an H atom 0.48 eV too high (18%). Some of the measured barriers count from H₂ dissolved in the oxide, which could move that first error by 0.1 eV (6%) either way. Those are all in Si, SiGe, SiC or SiO₂, and no other material's, passivant's or step's energy was checked. r²SCAN's anharmonic X–H stretches were on average 2.6% from 12 measured ones, some of them on free surfaces. That failed our check, as it did no better between like cases than predicting no change. Against 10 measured levels of dangling bonds at Si and SiC under SiO₂, HSE06 was 0.58 eV off on average (28% of the gap). That failed our check, as it did no better between like cases than predicting no change. On Si its +1/0 levels were on average 0.31 eV too low (28%), and its 0/−1 levels 0.13 eV too high (12%). On SiC those of a C adatom over a second-layer C, which may not be the measured centre, were 2.01 eV too high (62%). On the hollow site, which was tried afterwards, its +1/0 level was 0.43 eV too low (13%), and its 0/−1 level 0.92 eV too high (28%). Against 46 measured levels of main-group defects in bulk crystals, placed in the middle of such stacks' channels, HSE06 gave a value for 43, and was 0.13 eV off on average (7% of the gap). That missed our marks, but beat predicting no change between like cases. Against 24 measured levels of transition metals placed likewise, HSE06 was 0.18 eV off on average (13% of the gap). That passed our check. Against 9 measured levels in insulators, which are less surely assigned, HSE06 gave a value for 7, and was 0.54 eV off on average (8% of the insulator's calculated gap), mostly too low. That missed our marks, but beat predicting no change between like cases. Against 36 measured valence offsets at insulators, HSE06 was 0.73 eV off on average (36% of their size), mostly too low. That missed our marks, but beat predicting no change between like cases. HSE06's isotropic hyperfine couplings were a median of 22% from 9 measured ones. That missed our marks, but beat predicting no change between like cases. A 4×4 k-mesh moved r²SCAN's formation energies of seven defects by up to 0.03 eV (about 1%) in a stack on Si that is 12 Å wide, and a Si vacancy's by 0.18 eV (about 5%) in one of 11 Å. The search for forms had one round unless the method says two, and it can miss a lower one, above all in a glass. After one round, a harder search put some charge over 0.1 eV lower in r²SCAN in 18 of 70 random defects, by 0.55 eV on average (19% of those formation energies) and up to 1.3. After two, a third round did so in 8 of 50 others, by 0.47 eV on average (23% of those formation energies) and up to 1.0. A state with fewer than two unpaired electrons had our DFT code's light search for lower electronic states, and its standard one lowered none of 180 such states. In 139 defects, VASP's r²SCAN levels on the same structures differed by 0.02 eV on average (0.8% of the first layer's HSE06 gap). In 73 cases drawn at random, a wider search from another seed found a passivated form over 0.1 eV lower in r²SCAN for 21, by up to 3.44 eV (74% of its binding energy). In 69 cases, VASP's r²SCAN binding energy on the same structures differed by 0.03 eV on average (0.5%).", "notes": ["In HSE06's charge +2 the passivant has left the vacancy's neighbours, and bonds only to N15 and N7. That charge's energies and levels are those of the open vacancy with the passivant beside it.", "In HSE06's charge +1 the passivant has left the vacancy's neighbours, and bonds only to N15 and N7. That charge's energies and levels are those of the open vacancy with the passivant beside it.", "The lone interstitial: In HSE06's charge +1 it brings the new bonds Si106–H284 and C121–H284. In HSE06's charge −1 it brings the new bonds Si76–H284, Si81–H284, Si87–H284 and Si116–H284.", "At a level outside the gap of 4H-SiC, one of the two charges would in time give its carrier to those bands. It stays at the defect here, since this thin cell's gap is wider or its own atoms hold it.", "Bare: The defect may have further levels in its own layer's wider gap, since a charge whose orbital lies in the bands of 4H-SiC can't be kept on it here.", "With the passivant: The defect may have further levels in its own layer's wider gap, since a charge whose orbital lies in the bands of 4H-SiC can't be kept on it here.", "With the passivant: In charge 0 it lies 1.8 Å into the amorphous SiO₂ from interface 2, the C face, (000-1), of 4H-SiC under nitrided SiO₂.", "The interstitial H that some binding energies count from isn't at the named place in every charge. In HSE06 its charge −1 lies 7.1 Å into the 4H-SiC."], "conventions": "Edges, levels and orbitals count from each functional's own valence edge of 4H-SiC, where that layer comes nearest to the bare defect, though a lone interstitial inside that layer counts from the edge at its own place. A built-in field makes that edge vary with depth, which moves any energy that changes the charge. A binding energy is what it takes to remove the passivant, and a reaction energy is negative where passivation gives energy off. An energy at an edge or at mid-gap has the Fermi level there in 4H-SiC, and each defect in its lowest held charge. Atoms keep their numbers in the clean stack, added ones follow those, and z runs across the layers. Each near atom is at its periodic image nearest the defect, so a bond may cross the cell's edge. An IAO charge is an atom's charge in our DFT code's intrinsic atomic orbitals.", "band_edges_eV": {"HSE06": {"4H-SiC": {"valence": 0.0, "conduction": 3.13}, "amorphous SiO₂": {"valence": -2.27, "conduction": 5.2}}, "HISS": {"4H-SiC": {"valence": 0.0, "conduction": 3.67}, "amorphous SiO₂": {"valence": -2.63, "conduction": 5.92}}, "TASK": {"4H-SiC": {"valence": 0.0, "conduction": 2.96}, "amorphous SiO₂": {"valence": -2.09, "conduction": 6.4}}, "r²SCAN": {"4H-SiC": {"valence": 0.0, "conduction": 2.6}, "amorphous SiO₂": {"valence": -1.84, "conduction": 4.52}}, "G₀W₀ from HSE06, in the bulk crystal, on HSE06's scale, with no like correction to the defect's levels": {"known_error": "G₀W₀'s edges aren't shown to be better than the hybrids'. It has no vertex terms or vibrations, its gap of Si is 1.41 eV, or 26% over the 1.12 measured at room temperature, and a start from r²SCAN made seven crystals' gaps 6 to 15% narrower.", "4H-SiC": {"valence": -0.68, "conduction": 3.01}}}, "binding_energy_eV": {"against 2 free H atoms": {"with both in charge 0": {"HSE06": 5.21, "HISS": 5.41, "r²SCAN": 5.29}, "at the valence edge": {"HSE06": 7.48, "HISS": 8.07, "r²SCAN": 6.65}, "at mid-gap": {"HSE06": 5.21, "HISS": 5.41, "r²SCAN": 5.29}, "at the conduction edge": {"HSE06": 5.21, "HISS": 5.41, "r²SCAN": 5.29}}, "against 2 separate atoms of interstitial H, as found at one place 4.9 Å into the 4H-SiC": {"at the valence edge, where HSE06 gives that the charge +1": {"HSE06": 4.17, "r²SCAN": 4.0}, "at mid-gap, where HSE06 gives that the charge +1": {"HSE06": 5.04, "r²SCAN": 5.25}, "at the conduction edge, where HSE06 gives that the charge −1": {"HSE06": 2.77, "r²SCAN": 2.99}}}, "reaction_energy_at_mid-gap_eV": {"exchanging atoms with H₂ molecules": {"HSE06": -0.68, "HISS": -0.88, "r²SCAN": -0.62}}, "effect on the gap of 4H-SiC": {"bare, it is neutral across the gap; with the passivant, it has a deep level in the gap, but in charge +2 the passivant has left the vacancy": ["HSE06", "HISS", "TASK", "r²SCAN"]}, "lowest_held_charges_as_the_Fermi_level_rises_through_that_gap": {"bare": {"HSE06": ["0"], "HISS": ["0"], "TASK": ["0"], "r²SCAN": ["0"]}, "passivated": {"HSE06": ["+2", "0"], "HISS": ["+2", "0"], "TASK": ["+2", "0"], "r²SCAN": ["+2", "0"]}}, "charge_transition_levels_eV": {"bare": {"0/−1, which are never the lowest together in HSE06": {"HSE06": 5.18, "HISS": 5.51, "TASK": 5.07}, "0/−2": {"HSE06": 4.41, "HISS": 4.84, "TASK": 4.34, "r²SCAN": 3.94}, "−1/−2, which are never the lowest together in HSE06": {"HSE06": 3.64, "HISS": 4.17, "TASK": 3.62}}, "passivated": {"+2/+1, which are never the lowest together in HSE06": {"HSE06": 2.8, "HISS": 3.26, "TASK": 2.66, "r²SCAN": 2.31}, "+2/0": {"HSE06": 1.13, "HISS": 1.33, "TASK": 0.59, "r²SCAN": 0.68}, "+1/0, which are never the lowest together in HSE06": {"HSE06": -0.53, "HISS": -0.6, "TASK": -1.48, "r²SCAN": -0.96}}}, "agreement_of_the_functionals": {"spread_of_the_binding_energy_at_mid-gap": "0.20 eV, or 4% of HSE06's binding energy", "all_give_the_reaction_with_the_elements_one_sign": true}, "bare_at_mid-gap_in_HSE06": [{"charge": "0", "net_spin_moment_mu_B": 0, "atoms": [{"atom": "C10", "bonds_angstrom": {"Si23": 1.941, "Si28": 1.953, "Si26": 1.958, "Si192": 1.962}, "bond_angles_degrees": [103.3, 105.6, 107.1, 107.8, 108.0, 124.1], "iao_charge": -1.06, "iao_charge_in_the_clean_stack": -0.55}, {"atom": "Si192", "bonds_angstrom": {"O230": 1.619, "O242": 1.639, "O283": 1.64, "C10": 1.962}, "bond_angles_degrees": [104.0, 105.4, 108.0, 108.0, 113.9, 117.2], "iao_charge": 1.66, "iao_charge_in_the_clean_stack": 1.82}], "distances_across_the_defect_angstrom": {"C10–Si192": 1.96}, "new_bonds_angstrom": {"C10–Si192": 1.96}, "largest_move_of_a_host_atom_angstrom": {"within 5 Å": 0.9, "beyond": 0.29}, "included_correction_for_periodic_images_eV": 0.0}], "passivated_in_HSE06": [{"charge": "+2", "net_spin_moment_mu_B": 0, "atoms": [{"atom": "H284", "bonds_angstrom": {"N15": 1.03}, "iao_charge": 0.34}, {"atom": "H285", "bonds_angstrom": {"N7": 1.032}, "iao_charge": 0.32}, {"atom": "C10", "bonds_angstrom": {"Si23": 1.924, "Si28": 1.932, "Si26": 1.975, "Si192": 1.985}, "bond_angles_degrees": [101.9, 104.2, 107.5, 108.2, 108.3, 125.7], "iao_charge": -1.05, "iao_charge_in_the_clean_stack": -0.55}, {"atom": "Si192", "bonds_angstrom": {"O230": 1.608, "O242": 1.629, "O283": 1.657, "C10": 1.985}, "bond_angles_degrees": [104.1, 105.5, 108.9, 109.4, 111.5, 117.3], "iao_charge": 1.66, "iao_charge_in_the_clean_stack": 1.82}], "distances_across_the_defect_angstrom": {"C10–Si192": 1.98}, "new_bonds_angstrom": {"N7–H285": 1.03, "C10–Si192": 1.98, "N15–H284": 1.03}, "largest_move_of_a_host_atom_angstrom": {"within 5 Å": 0.85, "beyond": 0.26}, "included_correction_for_periodic_images_eV": 0.4}, {"charge": "+1", "net_spin_moment_mu_B": 1, "atoms": [{"atom": "H284", "bonds_angstrom": {"N15": 1.029}, "iao_charge": 0.34}, {"atom": "H285", "bonds_angstrom": {"N7": 1.03}, "iao_charge": 0.32}, {"atom": "C10", "bonds_angstrom": {"Si23": 1.9, "Si28": 1.937, "Si192": 1.95, "Si26": 1.973}, "bond_angles_degrees": [98.2, 102.5, 108.4, 109.3, 110.2, 127.0], "iao_charge": -1.05, "iao_charge_in_the_clean_stack": -0.55}, {"atom": "Si192", "bonds_angstrom": {"O230": 1.615, "O242": 1.634, "O283": 1.661, "C10": 1.95}, "bond_angles_degrees": [105.1, 105.4, 107.7, 108.1, 112.4, 117.8], "iao_charge": 1.66, "iao_charge_in_the_clean_stack": 1.82}], "distances_across_the_defect_angstrom": {"C10–Si192": 1.95}, "new_bonds_angstrom": {"N7–H285": 1.03, "C10–Si192": 1.95, "N15–H284": 1.03}, "largest_move_of_a_host_atom_angstrom": {"within 5 Å": 0.85, "beyond": 0.25}, "hirshfeld_spins": {"Si26": 0.1, "Si28": 0.1, "Si29": 0.08, "Si57": 0.05}, "hyperfine_couplings_MHz": [{"atom": "C10", "isotope": "C-13", "isotropic": 41.0, "principal_values": [39.4, 39.5, 44.3]}, {"atom": "N15", "isotope": "N-14", "isotropic": 39.0, "principal_values": [38.2, 38.4, 40.3]}, {"atom": "Si28", "isotope": "Si-29", "isotropic": -4.2, "principal_values": [-19.0, 2.9, 3.6]}, {"atom": "Si57", "isotope": "Si-29", "isotropic": -14.1, "principal_values": [-15.8, -13.3, -13.0]}], "localised_orbitals": [{"eV": 2.46, "spin": "up", "filling": 1.0, "share_on_the_near_atoms": 0.44, "largest_shares": {"Si26": 0.09, "Si28": 0.09, "Si29": 0.07, "C10": 0.05}}], "included_correction_for_periodic_images_eV": 0.13}, {"charge": "0", "net_spin_moment_mu_B": 0, "atoms": [{"atom": "H284", "bonds_angstrom": {"Si192": 1.469}, "iao_charge": -0.18}, {"atom": "H285", "bonds_angstrom": {"C10": 1.096}, "iao_charge": 0.21}, {"atom": "C10", "bonds_angstrom": {"H285": 1.096, "Si28": 1.886, "Si26": 1.906, "Si23": 1.924}, "bond_angles_degrees": [107.9, 108.4, 108.5, 109.5, 110.8, 111.7], "iao_charge": -0.98, "iao_charge_in_the_clean_stack": -0.55}, {"atom": "Si192", "bonds_angstrom": {"H284": 1.469, "O230": 1.606, "O283": 1.631, "O242": 1.638}, "bond_angles_degrees": [107.2, 107.4, 109.8, 110.0, 110.9, 111.5], "iao_charge": 1.54, "iao_charge_in_the_clean_stack": 1.82}], "distances_across_the_defect_angstrom": {"C10–Si192": 4.0}, "new_bonds_angstrom": {"C10–H285": 1.1, "Si192–H284": 1.47}, "largest_move_of_a_host_atom_angstrom": {"within 5 Å": 1.14, "beyond": 0.09}, "included_correction_for_periodic_images_eV": 0.0, "near_atoms_angstrom": {"Si192": [-0.57, -0.16, -1.27], "O230": [1.01, -0.39, -1.13], "H285": [0.36, 0.23, 1.51], "O242": [-0.93, 1.26, -0.54], "O283": [-1.37, -1.34, -0.48], "C10": [0.33, 0.24, 2.61], "Si206": [2.24, 0.61, -1.45], "H284": [-0.95, -0.14, -2.69], "O275": [-2.87, 0.76, 1.14], "O271": [3.15, 0.64, -0.15], "Si23": [-0.15, -1.52, 3.22], "Si198": [-2.43, -2.4, -1.09], "Si26": [-0.96, 1.53, 3.16], "O281": [-3.23, 0.87, -1.52], "C8": [-2.68, 0.96, 2.55], "Si28": [2.04, 0.75, 3.22], "N9": [1.11, -2.71, 2.79], "O227": [0.93, -2.62, -3.12], "O228": [-1.68, -3.01, -2.37], "N14": [3.26, -0.5, 2.84], "N15": [2.38, 2.47, 2.72]}}], "hydrogen's_vibrations_in_r²SCAN": {"charge": "0", "stretches_with_only_that_bond's_atoms_moving_per_cm": [{"bond": "Si192–H284", "length_angstrom": 1.47, "with_H": {"harmonic": 2282, "anharmonic_fundamental": 2215}, "with_D": {"harmonic": 1642, "anharmonic_fundamental": 1607}}, {"bond": "C10–H285", "length_angstrom": 1.097, "with_H": {"harmonic": 3043, "anharmonic_fundamental": 2928}, "with_D": {"harmonic": 2234, "anharmonic_fundamental": 2172}}], "harmonic_modes_of_its_H_with_all_other_atoms_held_per_cm": [837, 866, 898, 920, 2247, 2938], "their_zero_point_energy_eV": {"H": 0.54, "D": 0.382}}, "higher_forms_with_the_passivant": {"charge +2": {"r²SCAN": [{"eV_higher": 0.52, "net_spin_moment_mu_B": 0, "new_bonds_angstrom": {"N9–H284": 1.03, "C10–Si192": 1.98, "N14–H285": 1.03}}, {"eV_higher": 1.12, "net_spin_moment_mu_B": 0, "new_bonds_angstrom": {"C10–Si192": 1.92, "N15–H285": 1.03, "O230–H284": 0.98}}, {"eV_higher": 1.31, "net_spin_moment_mu_B": 0, "new_bonds_angstrom": {"C10–Si192": 1.92, "N14–H284": 1.02, "O230–H285": 0.98}}]}, "charge +1": {"r²SCAN": [{"eV_higher": 0.32, "net_spin_moment_mu_B": 1, "new_bonds_angstrom": {"N9–H285": 1.03, "C10–Si192": 1.94, "N14–H284": 1.03}}, {"eV_higher": 1.19, "net_spin_moment_mu_B": 1, "new_bonds_angstrom": {"C10–Si192": 1.88, "N15–H285": 1.03, "O230–H284": 0.98}}, {"eV_higher": 1.36, "net_spin_moment_mu_B": 1, "new_bonds_angstrom": {"N9–H284": 1.03, "C10–Si192": 1.89, "O230–H285": 0.98}}]}, "charge 0": {"r²SCAN": [{"eV_higher": 0.63, "net_spin_moment_mu_B": 0, "new_bonds_angstrom": {"C10–H284": 1.08, "Si192–H285": 1.45}}, {"eV_higher": 3.41, "net_spin_moment_mu_B": 0, "new_bonds_angstrom": {"N7–H285": 1.03, "C10–Si192": 1.9, "N15–H284": 1.03}}]}}, "run_times": ["r²SCAN relaxation in our DFT code, 34 runs (282 to 284 atoms): 42 to 799 s each on 16 vCPUs (AMD EPYC, AMD EPYC 9755, AMD EPYC 9R45, Intel Xeon, Intel Xeon 6975P-C).", "search of the defect's forms with the learned potential PET-MAD, 6 runs (282 to 284 atoms): 345 to 948 s each on 16 vCPUs (AMD EPYC, Intel Xeon).", "r²SCAN single point with a search for lower states in our DFT code, 7 runs (282 to 284 atoms): 96 to 334 s each on 16 vCPUs (AMD EPYC, AMD EPYC 9755).", "r²SCAN rough single points on the proposed forms in our DFT code, 11 runs (282 to 284 atoms): 34 to 125 s each on 16 vCPUs (AMD EPYC, AMD EPYC 9755, Intel Xeon, Intel Xeon 6975P-C).", "relaxations with a learned potential, and not DFT, 14 runs (282 to 284 atoms): 6 to 13 s each on one shared H100.", "HSE06 relaxation in our DFT code, 10 runs (282 to 284 atoms): 188 to 2,080 s each on 16 vCPUs (AMD EPYC, Intel Xeon).", "HSE06 single point with a search for lower states in our DFT code, 5 runs (283 to 284 atoms): 31 to 42 s each on one H100.", "HSE06 single point with a search for lower states in our DFT code, 3 runs (282 atoms): 889 to 2,050 s each on 32 vCPUs (AMD EPYC 9755, Intel Xeon).", "HISS single point with a search for lower states in our DFT code, 6 runs (282 to 284 atoms): 46 to 49 s each on one H100.", "HISS single point with a search for lower states in our DFT code (283 atoms): 56 s on one H200.", "TASK single point with a search for lower states in our DFT code, 6 runs (282 to 284 atoms): 11 to 14 s each on one H100.", "TASK single point with a search for lower states in our DFT code (283 atoms): 86 s on 16 vCPUs (AMD EPYC).", "r²SCAN relaxation in our DFT code, 20 runs (283 to 284 atoms): 10 to 31 s each on one H100.", "r²SCAN single point with a search for lower states in our DFT code, 3 runs (284 atoms): 11 to 17 s each on one H100.", "HSE06 relaxation in our DFT code, 4 runs (284 atoms): 14 to 30 s each on one H100.", "r²SCAN displacements of hydrogen in our DFT code (284 atoms): 1,026 s on 16 vCPUs (Intel Xeon 6975P-C).", "HSE06 relaxation in our DFT code (284 atoms): 21 s on one H200.", "HSE06 single point with a search for lower states in our DFT code, 2 runs (284 atoms): 29 to 39 s each on one H200."]}